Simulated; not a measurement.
{"material": "NbS on β-Ga₂O₃(010)", "family": "contacts to zinc oxide and gallium oxide", "design": {"semiconductor": "beta-Ga2O3", "face": "(010)", "contact": "NbS"}, "name": "NbS on β-Ga₂O₃(010)", "semiconductor": "beta-Ga2O3", "semiconductor_face": "(010)", "contact": "NbS", "contact_structure": "relaxed from COD 1539266", "contact_space_group": "P6_3/mmc", "spin": "none, so any magnetic order is left out", "terminating_element": null, "segregated_element": null, "method": "Periodic cells of alternating semiconductor and contact, each with two interfaces and its own orientation of the contact, which takes the strain. The learned potential PET-MAD chose each cell's endings and arrangement. The DFT code then relaxed all but the semiconductor's middle in r²SCAN (PAW, 480 eV). A barrier joins r²SCAN's Fermi level to the bulk's HSE06 band edges through the electrostatic potential in that middle. It and the interface energy are means of the cell's two interfaces. The interface energy is against the bulk semiconductor and the strained contact, whose strain energy is the learned potential's, at the chemical potentials given, which are in the middle of any range that is left free, and against the pure element for any added atoms. That with no reservoir has each cell at the potentials that favour it least, of those that the two crystals allow. A relaxation has settled once its forces are under 0.12 eV/Å and the next step promises under 0.03 eV, or once they are under 0.35 eV/Å and two steps have gained under 0.03 eV.", "check_against_measurements": {"summary": "This method failed its comparison with measurements on such contacts. Against published electron barriers of 28 contacts on ZnO and β-Ga₂O₃, it was 0.57 eV off (root mean square), and 0.28 eV too low on average. The difference between two contacts was 0.75 eV off, which is worse than the 0.25 eV of predicting none, as it makes barriers vary with the metal far more than measured ones do. Compounds and interface energies are unchecked. That comparison came before the search was made to favour stoichiometric faces, and a rerun of most of its cases was still worse than predicting none. The calculated gaps of ZnO and β-Ga₂O₃ are only 2.50 and 4.19 eV, against a measured 3.35 (as quoted in Allen's thesis, University of Canterbury, 2008) and 4.88 (as quoted by Mock et al., Physical Review B 96, 245205, 2017), so hole barriers are probably too low. So these values are this method's, and aren't known to be a real contact's.", "properties": {}}, "notes": ["with one cell, the barrier is that of the arrangement found, and another search could give a different one", "every interface is clean and at 0 K; the search lets the outer 3 to 4 Å of each crystal mix, which for a reactive metal can take up most or all of the contact, as that may be only 11 Å thick", "the search is short and can miss the lowest arrangement, and the barriers have no image lowering or band bending", "the k-mesh is shifted to leave out the zone's centre, so states at a band's very edge aren't sampled; a negative barrier means that the Fermi level lies in the band, and its size is rough", "in choosing the cells, any more or less O than a stoichiometric face has was priced at whichever end of the semiconductor's range of chemical potentials favours it least"], "caution": "Some of these results are doubtful; see the notes after them.", "electron_barrier_eV": 0.42, "hole_barrier_eV": 3.76, "hse06_band_gap_eV": 4.19, "interface_energy_J_per_m2": 0.7, "interface_energy_with_no_reservoir_J_per_m2": 1.2, "values_are": "means over the cells", "cells_without_a_result": 0, "barrier_standard_error_eV": 0.31, "barrier_standard_error_is": "from the difference between a cell's two interfaces", "chemical_potentials_against_the_elements_eV": {"Ga": -2.61, "O": -1.74, "Nb": -1.07, "S": -1.07}, "cells": [{"contact_face": "(0001)", "contact_strains_percent": [3.1, 1.7], "area_angstrom2": 69.1, "formula": "Ga64Nb38O96S42", "electron_barrier_eV": 0.42, "hole_barrier_eV": 3.76, "interface_energy_J_per_m2": 0.7, "rough_electron_barriers_at_the_semiconductors_upper_and_lower_faces_from_the_field_in_its_middle_eV": [0.73, 0.12], "k_mesh": [6, 2, 1], "largest_force_eV_per_angstrom": 0.297, "relaxation_settled": true, "thickest_mixed_layer_angstrom": 0.0, "contact_atoms": 80, "contact_atoms_over_3.6_angstrom_from_the_semiconductors": 64, "structure_from_the_learned_potential": {"lattice_angstrom": [[5.808, 0.0, 0.0], [2.884, 11.902, 0.0], [2.351, 5.649, 45.072]], "species": ["S", "S", "S", "S", "S", "S", "S", "Nb", "Nb", "Nb", "Nb", "Nb", "Nb", "Nb", "S", "S", "S", "S", "S", "S", "S", "Nb", "O", "O", "Ga", "O", "O", "O", "O", "Ga", "Ga", "Ga", "O", "Ga", "O", "Ga", "O", "O", "O", "O", "Ga", "Ga", "Ga", "O", "O", "O", "O", "O", "Ga", "Ga", "Ga", "O", "O", "O", "Ga", "O", "O", "Ga", "O", "O", "Ga", "Ga", "Ga", "Ga", "Ga", "Ga", "O", "O", "O", "O", "O", "O", "Ga", "Ga", "Ga", "Ga", "O", "O", "O", "O", "O", "O", "Ga", "Ga", "Ga", "Ga", "O", "O", "O", "O", "O", "O", "Ga", "Ga", "Ga", "Ga", "O", "O", "O", "O", "O", "O", "Ga", "Ga", "Ga", "Ga", "O", "O", "O", "O", "O", "O", "Ga", "Ga", "Ga", "Ga", "O", "O", "O", "O", "O", "O", "Ga", "Ga", "Ga", "Ga", "O", "O", "O", "O", "O", "O", "Ga", "Ga", "Ga", "Ga", "O", "O", "O", "O", "O", "O", "Ga", "Ga", "Ga", "Ga", "O", "O", "O", "O", "O", "O", "Ga", "Ga", "O", "O", "O", "Ga", "O", "Ga", "O", "O", "O", "Ga", "Ga", "O", "Ga", "O", "O", "Ga", "O", "O", "O", "Ga", "O", "O", "O", "Ga", "Ga", "O", "O", "Ga", "Nb", "Nb", "S", "S", "S", "S", "S", "S", "S", "Nb", "Nb", "Nb", "Nb", "Nb", "Nb", "Nb", "S", "S", "S", "S", "S", "S", "S", "Nb", "Nb", "Nb", "Nb", "Nb", "Nb", "Nb", "S", "S", "S", "S", "S", "S", "S", "Nb", "Nb", "Nb", "Nb", "Nb", "Nb", "Nb", "S", "S", "S", "S", "S", "S", "S", "Nb", "Nb", "Nb", "Nb", "Nb", "Nb", "Nb"], "cartesian_positions_angstrom": [[3.437, 9.699, -19.073], [6.345, 4.576, -19.075], [0.512, 1.185, -19.047], [6.34, 7.976, -18.787], [3.428, 6.324, -18.783], [3.431, 2.907, -18.784], [6.32, 11.381, -18.783], [5.6, 3.016, -17.3], [8.49, 11.249, -17.285], [5.136, 9.731, -17.204], [2.186, 1.202, -17.224], [2.233, 4.534, -17.215], [5.548, 6.028, -17.191], [2.633, 8.266, -17.183], [4.415, 1.178, -15.999], [1.593, 6.37, -15.738], [4.358, 4.535, -15.782], [4.492, 7.903, -15.717], [7.254, 9.772, -15.705], [4.386, 11.363, -15.568], [1.451, 2.919, -15.549], [2.789, 1.392, -14.074], [3.421, 2.839, -13.154], [1.484, 0.75, -12.92], [6.977, 10.912, -13.391], [5.584, 9.742, -12.513], [5.542, 6.119, -12.322], [2.528, 10.112, -12.327], [2.558, 5.953, -12.202], [4.156, 10.933, -12.181], [2.896, 4.221, -12.035], [5.613, 7.876, -11.956], [1.279, 3.549, -11.207], [5.746, 4.95, -10.948], [7.049, 11.872, -10.736], [2.823, 6.987, -10.76], [4.147, 3.994, -10.654], [7.088, 8.136, -10.715], [1.342, -0.06, -10.556], [4.349, 8.028, -10.565], [7.385, 10.075, -10.53], [1.308, 1.815, -10.439], [4.293, 0.976, -9.248], [5.866, 5.865, -9.289], [2.758, 2.114, -9.213], [2.822, 5.97, -9.177], [5.903, 9.806, -9.099], [5.864, 1.97, -9.08], [4.342, 10.786, -9.04], [5.663, 7.816, -9.081], [3.146, 4.074, -9.011], [2.741, 9.906, -9.055], [4.28, 0.047, -7.637], [1.617, 3.884, -7.681], [5.871, 4.92, -7.679], [7.088, 7.98, -7.636], [4.376, 11.882, -7.576], [2.864, 7.007, -7.63], [4.488, 7.85, -7.593], [4.275, 4.005, -7.551], [7.298, 10.01, -7.558], [1.311, 1.905, -7.537], [4.33, 10.818, -6.055], [4.331, 1.064, -6.094], [3.0, 4.075, -6.034], [5.705, 7.81, -6.051], [2.726, 9.93, -6.088], [5.931, 1.975, -6.066], [5.908, 9.819, -6.104], [2.757, 2.083, -6.116], [2.845, 5.993, -6.096], [5.875, 5.887, -6.114], [5.802, 4.873, -4.557], [2.89, 7.029, -4.557], [7.328, 10.013, -4.557], [1.364, 1.888, -4.557], [4.192, 3.996, -4.557], [4.5, 7.906, -4.557], [1.58, 3.888, -4.557], [7.111, 8.013, -4.557], [4.309, 0.045, -4.557], [4.382, 11.857, -4.557], [4.339, 10.824, -3.038], [4.352, 1.078, -3.038], [2.982, 4.062, -3.038], [5.709, 7.839, -3.038], [2.729, 9.947, -3.038], [5.962, 1.955, -3.038], [5.926, 9.839, -3.038], [2.766, 2.062, -3.038], [2.847, 5.996, -3.038], [5.844, 5.906, -3.038], [5.802, 4.873, -1.519], [2.89, 7.029, -1.519], [7.328, 10.013, -1.519], [1.364, 1.888, -1.519], [4.192, 3.996, -1.519], [4.5, 7.906, -1.519], [1.58, 3.888, -1.519], [7.111, 8.013, -1.519], [4.309, 0.045, -1.519], [4.382, 11.857, -1.519], [4.339, 10.824, 0.0], [4.352, 1.078, 0.0], [2.982, 4.062, 0.0], [5.709, 7.839, 0.0], [2.729, 9.947, 0.0], [5.962, 1.955, 0.0], [5.926, 9.839, 0.0], [2.766, 2.062, 0.0], [2.847, 5.996, 0.0], [5.844, 5.906, 0.0], [5.802, 4.873, 1.519], [2.89, 7.029, 1.519], [7.328, 10.013, 1.519], [1.364, 1.888, 1.519], [4.192, 3.996, 1.519], [4.5, 7.906, 1.519], [1.58, 3.888, 1.519], [7.111, 8.013, 1.519], [4.309, 0.045, 1.519], [4.382, 11.857, 1.519], [4.339, 10.824, 3.038], [4.352, 1.078, 3.038], [2.982, 4.062, 3.038], [5.709, 7.839, 3.038], [2.729, 9.947, 3.038], [5.962, 1.955, 3.038], [5.926, 9.839, 3.038], [2.766, 2.062, 3.038], [2.847, 5.996, 3.038], [5.844, 5.906, 3.038], [5.802, 4.873, 4.557], [2.89, 7.029, 4.557], [7.328, 10.013, 4.557], [1.364, 1.888, 4.557], [4.192, 3.996, 4.557], [4.5, 7.906, 4.557], [1.58, 3.888, 4.557], [7.111, 8.013, 4.557], [4.309, 0.045, 4.557], [4.382, 11.857, 4.557], [4.318, 10.778, 6.019], [4.371, 1.079, 6.068], [2.987, 4.093, 6.075], [5.709, 7.794, 6.056], [2.706, 9.916, 6.103], [5.969, 1.985, 6.092], [5.908, 9.8, 6.116], [2.797, 2.087, 6.057], [2.841, 6.014, 6.101], [5.85, 5.88, 6.116], [1.462, 1.915, 7.525], [7.248, 10.012, 7.601], [4.451, 11.865, 7.504], [1.592, 3.933, 7.61], [4.507, 7.837, 7.61], [5.806, 4.865, 7.665], [7.104, 7.96, 7.649], [2.89, 6.982, 7.658], [4.338, 0.064, 7.614], [4.164, 4.068, 7.659], [2.878, 2.101, 8.942], [4.279, 10.785, 8.922], [4.48, 1.213, 9.057], [2.64, 10.03, 9.064], [5.723, 7.699, 9.082], [6.196, 1.794, 9.112], [5.81, 9.795, 9.13], [2.986, 4.103, 9.209], [5.711, 5.797, 9.3], [2.851, 6.061, 9.303], [1.557, 3.903, 10.532], [1.644, 1.97, 10.564], [4.358, 8.139, 10.552], [6.867, 7.987, 10.639], [4.312, 3.522, 10.688], [2.733, 7.252, 10.725], [5.743, 4.668, 10.808], [4.498, 0.495, 10.766], [4.202, 10.942, 10.831], [7.956, 10.551, 10.866], [5.524, 9.583, 11.311], [3.817, 1.813, 12.179], [2.875, 6.874, 13.049], [5.748, 5.188, 13.262], [5.763, 11.701, 13.238], [5.951, 1.889, 13.316], [2.78, 3.619, 13.245], [2.806, 10.299, 13.371], [5.856, 8.447, 13.429], [2.212, 1.723, 14.671], [4.738, 0.334, 14.696], [4.643, 3.43, 14.765], [2.089, 5.301, 14.728], [4.554, 6.864, 14.799], [2.176, 8.448, 14.805], [4.63, 9.96, 14.876], [0.992, 3.429, 16.288], [6.798, 10.278, 16.322], [6.692, 6.854, 16.318], [0.975, 0.018, 16.375], [3.838, 5.158, 16.567], [3.874, 1.813, 16.532], [3.837, 8.473, 16.681], [1.816, 1.667, 18.031], [4.778, 0.057, 18.023], [5.047, 10.279, 18.069], [1.631, 5.141, 17.999], [5.102, 3.501, 18.098], [7.426, 8.566, 18.029], [5.089, 6.777, 18.174], [2.906, 0.031, 19.708], [2.89, 10.263, 19.555], [5.773, 8.56, 19.852], [2.91, 3.427, 19.521], [5.805, 1.756, 19.715], [2.867, 6.834, 19.522], [5.814, 5.123, 19.894], [2.047, 1.741, 21.275], [4.915, 0.064, 21.286], [4.589, 10.237, 21.36], [2.212, 5.098, 21.254], [4.596, 3.417, 21.356], [7.994, 8.574, 21.251], [4.515, 6.854, 21.372], [0.951, 0.038, 22.957], [6.767, 10.263, 22.826], [3.847, 8.552, 23.103], [0.971, 3.412, 22.817], [3.851, 1.743, 22.974], [6.737, 6.839, 22.706], [3.861, 5.128, 23.101], [1.831, 1.614, 24.578], [4.743, 0.159, 24.579], [5.056, 10.31, 24.591], [1.64, 5.219, 24.475], [5.078, 3.382, 24.596], [7.44, 8.456, 24.477], [5.095, 6.839, 24.602]]}, "structure_relaxed_in_r2scan": {"lattice_angstrom": [[5.808, 0.0, 0.0], [2.884, 11.902, 0.0], [2.446, 5.497, 44.864]], "species": ["S", "S", "S", "S", "S", "S", "S", "Nb", "Nb", "Nb", "Nb", "Nb", "Nb", "Nb", "S", "S", "S", "S", "S", "S", "S", "Nb", "O", "O", "Ga", "O", "O", "O", "O", "Ga", "Ga", "Ga", "O", "Ga", "O", "Ga", "O", "O", "O", "O", "Ga", "Ga", "Ga", "O", "O", "O", "O", "O", "Ga", "Ga", "Ga", "O", "O", "O", "Ga", "O", "O", "Ga", "O", "O", "Ga", "Ga", "Ga", "Ga", "Ga", "Ga", "O", "O", "O", "O", "O", "O", "Ga", "Ga", "Ga", "Ga", "O", "O", "O", "O", "O", "O", "Ga", "Ga", "Ga", "Ga", "O", "O", "O", "O", "O", "O", "Ga", "Ga", "Ga", "Ga", "O", "O", "O", "O", "O", "O", "Ga", "Ga", "Ga", "Ga", "O", "O", "O", "O", "O", "O", "Ga", "Ga", "Ga", "Ga", "O", "O", "O", "O", "O", "O", "Ga", "Ga", "Ga", "Ga", "O", "O", "O", "O", "O", "O", "Ga", "Ga", "Ga", "Ga", "O", "O", "O", "O", "O", "O", "Ga", "Ga", "Ga", "Ga", "O", "O", "O", "O", "O", "O", "Ga", "Ga", "O", "O", "O", "Ga", "O", "Ga", "O", "O", "O", "Ga", "Ga", "O", "Ga", "O", "O", "Ga", "O", "O", "O", "Ga", "O", "O", "O", "Ga", "Ga", "O", "O", "Ga", "Nb", "Nb", "S", "S", "S", "S", "S", "S", "S", "Nb", "Nb", "Nb", "Nb", "Nb", "Nb", "Nb", "S", "S", "S", "S", "S", "S", "S", "Nb", "Nb", "Nb", "Nb", "Nb", "Nb", "Nb", "S", "S", "S", "S", "S", "S", "S", "Nb", "Nb", "Nb", "Nb", "Nb", "Nb", "Nb", "S", "S", "S", "S", "S", "S", "S", "Nb", "Nb", "Nb", "Nb", "Nb", "Nb", "Nb"], "cartesian_positions_angstrom": [[3.348, 9.813, -18.824], [6.236, 4.743, -18.773], [0.456, 1.34, -18.759], [6.28, 8.135, -18.535], [3.378, 6.472, -18.596], [3.301, 3.074, -18.512], [6.212, 11.524, -18.508], [5.469, 3.255, -17.016], [8.408, 11.324, -17.053], [5.021, 9.841, -16.931], [2.071, 1.33, -16.915], [2.124, 4.748, -16.926], [5.43, 6.272, -16.948], [2.583, 8.298, -16.962], [4.358, 1.292, -15.81], [1.483, 6.522, -15.437], [4.262, 4.748, -15.504], [4.405, 8.074, -15.389], [7.176, 9.868, -15.51], [4.266, 11.475, -15.268], [1.308, 3.109, -15.279], [2.748, 1.513, -13.981], [3.456, 2.955, -13.12], [1.457, 1.055, -12.534], [6.956, 10.987, -13.318], [5.586, 9.792, -12.436], [5.591, 6.173, -12.276], [2.559, 10.197, -12.287], [2.612, 6.054, -12.208], [4.187, 11.058, -12.178], [2.946, 4.327, -12.029], [5.603, 7.94, -11.957], [1.388, 3.675, -11.068], [5.799, 4.994, -10.923], [7.014, 11.855, -10.69], [2.831, 7.04, -10.739], [4.194, 4.041, -10.646], [7.091, 8.167, -10.682], [1.322, -0.137, -10.468], [4.366, 8.059, -10.527], [7.448, 10.087, -10.53], [1.354, 1.768, -10.606], [4.32, 0.999, -9.254], [5.869, 5.898, -9.246], [2.755, 2.1, -9.244], [2.816, 5.983, -9.168], [5.925, 9.786, -9.012], [5.921, 1.95, -9.17], [4.355, 10.734, -9.001], [5.671, 7.829, -9.068], [3.112, 4.065, -9.066], [2.742, 9.871, -9.005], [4.305, 0.062, -7.634], [1.612, 3.886, -7.664], [5.855, 4.913, -7.68], [7.089, 7.968, -7.576], [4.387, 11.878, -7.56], [2.866, 6.996, -7.622], [4.483, 7.851, -7.565], [4.25, 4.01, -7.58], [7.295, 10.015, -7.552], [1.317, 1.898, -7.612], [4.333, 10.823, -6.056], [4.344, 1.07, -6.102], [2.999, 4.059, -6.064], [5.713, 7.807, -6.062], [2.725, 9.943, -6.066], [5.956, 1.962, -6.083], [5.914, 9.83, -6.066], [2.762, 2.074, -6.104], [2.845, 5.982, -6.079], [5.862, 5.877, -6.103], [5.802, 4.873, -4.557], [2.89, 7.029, -4.557], [7.328, 10.013, -4.557], [1.364, 1.888, -4.557], [4.192, 3.996, -4.557], [4.5, 7.906, -4.557], [1.58, 3.888, -4.557], [7.111, 8.013, -4.557], [4.309, 0.045, -4.557], [4.382, 11.857, -4.557], [4.339, 10.824, -3.038], [4.352, 1.078, -3.038], [2.982, 4.062, -3.038], [5.709, 7.839, -3.038], [2.729, 9.947, -3.038], [5.962, 1.955, -3.038], [5.926, 9.839, -3.038], [2.766, 2.062, -3.038], [2.847, 5.996, -3.038], [5.844, 5.906, -3.038], [5.802, 4.873, -1.519], [2.89, 7.029, -1.519], [7.328, 10.013, -1.519], [1.364, 1.888, -1.519], [4.192, 3.996, -1.519], [4.5, 7.906, -1.519], [1.58, 3.888, -1.519], [7.111, 8.013, -1.519], [4.309, 0.045, -1.519], [4.382, 11.857, -1.519], [4.339, 10.824, 0.0], [4.352, 1.078, 0.0], [2.982, 4.062, 0.0], [5.709, 7.839, 0.0], [2.729, 9.947, 0.0], [5.962, 1.955, 0.0], [5.926, 9.839, 0.0], [2.766, 2.062, 0.0], [2.847, 5.996, 0.0], [5.844, 5.906, 0.0], [5.802, 4.873, 1.519], [2.89, 7.029, 1.519], [7.328, 10.013, 1.519], [1.364, 1.888, 1.519], [4.192, 3.996, 1.519], [4.5, 7.906, 1.519], [1.58, 3.888, 1.519], [7.111, 8.013, 1.519], [4.309, 0.045, 1.519], [4.382, 11.857, 1.519], [4.339, 10.824, 3.038], [4.352, 1.078, 3.038], [2.982, 4.062, 3.038], [5.709, 7.839, 3.038], [2.729, 9.947, 3.038], [5.962, 1.955, 3.038], [5.926, 9.839, 3.038], [2.766, 2.062, 3.038], [2.847, 5.996, 3.038], [5.844, 5.906, 3.038], [5.802, 4.873, 4.557], [2.89, 7.029, 4.557], [7.328, 10.013, 4.557], [1.364, 1.888, 4.557], [4.192, 3.996, 4.557], [4.5, 7.906, 4.557], [1.58, 3.888, 4.557], [7.111, 8.013, 4.557], [4.309, 0.045, 4.557], [4.382, 11.857, 4.557], [4.314, 10.788, 6.039], [4.37, 1.075, 6.077], [2.987, 4.095, 6.097], [5.71, 7.797, 6.075], [2.696, 9.936, 6.091], [5.973, 1.968, 6.069], [5.908, 9.81, 6.086], [2.796, 2.083, 6.036], [2.843, 6.012, 6.088], [5.843, 5.881, 6.103], [1.464, 1.923, 7.527], [7.236, 10.014, 7.617], [4.434, 11.866, 7.518], [1.597, 3.939, 7.57], [4.501, 7.83, 7.592], [5.814, 4.874, 7.673], [7.102, 7.954, 7.614], [2.887, 6.975, 7.66], [4.326, 0.072, 7.611], [4.17, 4.075, 7.648], [2.869, 2.107, 8.934], [4.294, 10.767, 8.942], [4.478, 1.238, 9.049], [2.642, 10.035, 9.054], [5.717, 7.715, 9.088], [6.178, 1.851, 9.071], [5.824, 9.776, 9.058], [3.017, 4.11, 9.24], [5.73, 5.813, 9.29], [2.85, 6.063, 9.295], [1.558, 3.91, 10.513], [1.609, 1.976, 10.557], [4.37, 8.121, 10.512], [6.894, 8.014, 10.625], [4.316, 3.567, 10.638], [2.746, 7.249, 10.734], [5.754, 4.686, 10.819], [4.568, 0.523, 10.743], [4.225, 10.924, 10.824], [7.921, 10.571, 10.841], [5.513, 9.558, 11.351], [3.819, 1.77, 12.174], [2.896, 6.891, 13.064], [5.781, 5.162, 13.305], [5.796, 11.697, 13.17], [5.936, 1.87, 13.394], [2.819, 3.578, 13.242], [2.813, 10.294, 13.331], [5.857, 8.461, 13.468], [2.296, 1.691, 14.717], [4.726, 0.238, 14.737], [4.64, 3.421, 14.852], [2.183, 5.283, 14.752], [4.603, 6.825, 14.816], [2.22, 8.48, 14.824], [4.655, 10.032, 14.871], [1.02, 3.442, 16.273], [6.793, 10.247, 16.347], [6.766, 6.833, 16.369], [0.998, 0.022, 16.435], [3.887, 5.158, 16.604], [3.923, 1.781, 16.628], [3.897, 8.481, 16.646], [1.782, 1.749, 18.047], [4.796, -0.089, 18.063], [4.999, 10.236, 18.105], [1.662, 5.059, 18.055], [5.152, 3.524, 18.119], [7.539, 8.672, 18.072], [5.126, 6.803, 18.187], [2.895, 0.026, 19.702], [2.928, 10.25, 19.635], [5.819, 8.551, 19.869], [2.952, 3.439, 19.553], [5.802, 1.746, 19.776], [2.898, 6.842, 19.536], [5.848, 5.131, 19.947], [2.103, 1.657, 21.333], [4.847, 0.049, 21.339], [4.716, 10.298, 21.35], [2.267, 5.114, 21.289], [4.604, 3.399, 21.39], [8.01, 8.598, 21.312], [4.521, 6.846, 21.417], [0.991, 0.044, 22.938], [6.801, 10.245, 22.928], [3.855, 8.547, 23.162], [1.003, 3.417, 22.847], [3.884, 1.72, 23.036], [6.754, 6.834, 22.75], [3.879, 5.133, 23.176], [1.852, 1.616, 24.606], [4.928, 0.161, 24.628], [4.954, 10.347, 24.623], [1.635, 5.221, 24.549], [5.075, 3.316, 24.64], [7.452, 8.419, 24.573], [5.125, 6.862, 24.638]]}}], "notes_on_the_results": {"notes": ["at electron barriers under 0.31 eV the Fermi level is inside r²SCAN's own conduction band, whose electrons may hold the barrier up", "the search could add or remove atoms at the chemical potentials given, as if from a reservoir, and the interface energy includes what that gained; had the two crystals been their only source, with pure elements left over, the same cells would give 1.20 J/m², or less if those elements reacted in turn", "the valence edge is the highest level on the k-mesh, without spin–orbit coupling, so the gap and the hole barrier may be a little over this method's converged values"]}, "run_times": ["structure search with the learned potential PET-MAD (240 atoms): 1,343 s on 16 vCPUs (AMD EPYC).", "r²SCAN relaxation (240 atoms): 1,127 s on 16 vCPUs (Intel Xeon).", "r²SCAN single point (240 atoms): 1,035 s on 60 vCPUs (Intel Xeon)."]}